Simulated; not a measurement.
{"formula": "C13H11N", "space_group": "Pc", "property": "electric field gradients and quadrupole couplings", "method": {"name": "r²SCAN+rVV10", "program": "dft", "known_error": "In our tests on 74 crystals, 83 quadrupole couplings of various elements lay typically 10% from the measured ones, and within 25% four times in five, though small ones can be far off."}, "notes": ["The gradients are for atoms at rest. Vzz is the tensor's principal value of largest size. A coupling is the size of eQVzz/h, for the isotope's tabulated quadrupole moment Q (Stone, IAEA, INDC(NDS)-0833, 2021). A site's number counts its element's sites in the structure's order.", "Our tests had no ²H, and no ¹⁴N in a molecule. Where water or a CH₃, NH₃ or NH₄ group turns, a measured coupling is an average, and can be far smaller.", "The remaining notes are on the crystal's structure and ground state.", "In a crystal of molecules, the gap in r²SCAN+rVV10 was typically 35 to 45% narrower than by G₀W₀ in our tests."], "values": {"sites": {"C1": {"Vzz_1e21_V_per_m2": 3.13, "asymmetry": 0.54}, "C2": {"Vzz_1e21_V_per_m2": 2.82, "asymmetry": 0.18}, "C3": {"Vzz_1e21_V_per_m2": 3.52, "asymmetry": 0.2}, "C4": {"Vzz_1e21_V_per_m2": 3.03, "asymmetry": 0.56}, "C5": {"Vzz_1e21_V_per_m2": 2.54, "asymmetry": 0.53}, "C6": {"Vzz_1e21_V_per_m2": 2.8, "asymmetry": 0.11}, "C7": {"Vzz_1e21_V_per_m2": 3.0, "asymmetry": 0.12}, "C8": {"Vzz_1e21_V_per_m2": 3.11, "asymmetry": 0.41}, "C9": {"Vzz_1e21_V_per_m2": 3.16, "asymmetry": 0.08}, "C10": {"Vzz_1e21_V_per_m2": 2.77, "asymmetry": 0.3}, "C11": {"Vzz_1e21_V_per_m2": 3.24, "asymmetry": 0.01}, "C12": {"Vzz_1e21_V_per_m2": 2.96, "asymmetry": 0.2}, "C13": {"Vzz_1e21_V_per_m2": 3.14, "asymmetry": 0.06}, "H1": {"Vzz_1e21_V_per_m2": 2.86, "asymmetry": 0.06, "isotope": "2H", "quadrupole_coupling_size_MHz": 0.197, "highest_NQR_line_MHz": 0.151}, "H2": {"Vzz_1e21_V_per_m2": 2.8, "asymmetry": 0.09, "isotope": "2H", "quadrupole_coupling_size_MHz": 0.194, "highest_NQR_line_MHz": 0.149}, "H3": {"Vzz_1e21_V_per_m2": 2.87, "asymmetry": 0.07, "isotope": "2H", "quadrupole_coupling_size_MHz": 0.199, "highest_NQR_line_MHz": 0.152}, "H4": {"Vzz_1e21_V_per_m2": 2.8, "asymmetry": 0.07, "isotope": "2H", "quadrupole_coupling_size_MHz": 0.194, "highest_NQR_line_MHz": 0.149}, "H5": {"Vzz_1e21_V_per_m2": 2.85, "asymmetry": 0.06, "isotope": "2H", "quadrupole_coupling_size_MHz": 0.197, "highest_NQR_line_MHz": 0.151}, "H6": {"Vzz_1e21_V_per_m2": 2.85, "asymmetry": 0.07, "isotope": "2H", "quadrupole_coupling_size_MHz": 0.197, "highest_NQR_line_MHz": 0.151}, "H7": {"Vzz_1e21_V_per_m2": 2.79, "asymmetry": 0.08, "isotope": "2H", "quadrupole_coupling_size_MHz": 0.193, "highest_NQR_line_MHz": 0.148}, "H8": {"Vzz_1e21_V_per_m2": 2.74, "asymmetry": 0.06, "isotope": "2H", "quadrupole_coupling_size_MHz": 0.189, "highest_NQR_line_MHz": 0.145}, "H9": {"Vzz_1e21_V_per_m2": 2.77, "asymmetry": 0.07, "isotope": "2H", "quadrupole_coupling_size_MHz": 0.192, "highest_NQR_line_MHz": 0.147}, "H10": {"Vzz_1e21_V_per_m2": 2.84, "asymmetry": 0.07, "isotope": "2H", "quadrupole_coupling_size_MHz": 0.197, "highest_NQR_line_MHz": 0.151}, "H11": {"Vzz_1e21_V_per_m2": 2.85, "asymmetry": 0.07, "isotope": "2H", "quadrupole_coupling_size_MHz": 0.197, "highest_NQR_line_MHz": 0.151}, "N": {"Vzz_1e21_V_per_m2": -9.56, "asymmetry": 0.3, "Vzz_axis": "at 58° to its shortest bond (to C)", "isotope": "14N", "quadrupole_coupling_size_MHz": 4.72, "highest_NQR_line_MHz": 3.9}}}, "structure": {"cell": {"a": 5.694, "b": 7.351, "c": 11.186, "beta": 94.38}, "sites": [["C", "2a", 0, 0.1306, 0], ["C", "2a", 0.0693, 0.1321, 0.8837], ["C", "2a", 0.2808, 0.2169, 0.8592], ["C", "2a", 0.3252, 0.2903, 0.0692], ["C", "2a", 0.3552, 0.2135, 0.7381], ["C", "2a", 0.4098, 0.2988, 0.9566], ["C", "2a", 0.4979, 0.203, 0.4852], ["C", "2a", 0.5549, 0.2874, 0.7026], ["C", "2a", 0.5753, 0.2056, 0.3708], ["C", "2a", 0.6312, 0.2843, 0.5816], ["C", "2a", 0.7889, 0.288, 0.3495], ["C", "2a", 0.8448, 0.3679, 0.5589], ["C", "2a", 0.9229, 0.3694, 0.4442], ["H", "2a", 0.089, 0.4339, 0.4287], ["H", "2a", 0.2365, 0.1416, 0.6736], ["H", "2a", 0.3319, 0.1376, 0.4994], ["H", "2a", 0.4234, 0.3547, 0.1448], ["H", "2a", 0.4688, 0.1416, 0.2981], ["H", "2a", 0.5741, 0.369, 0.9458], ["H", "2a", 0.673, 0.3579, 0.7682], ["H", "2a", 0.8536, 0.2856, 0.2606], ["H", "2a", 0.8374, 0.0631, 0.0194], ["H", "2a", 0.9493, 0.4333, 0.632], ["H", "2a", 0.9622, 0.0649, 0.8124], ["N", "2a", 0.1243, 0.2074, 0.0931]], "relaxed_in": "r²SCAN+rVV10", "starting_structure": "a measured one from the Crystallography Open Database"}, "ground_state": {"method": "r²SCAN+rVV10", "program": "dft", "energy_above_hull_meV_per_atom": 182, "magnetic_order": "none"}, "notes_on_the_results": {"notes": ["By Löwdin's projections, N's p orbital along the axis of Vzz holds 1.62 electrons, and the two across it 1.14 each on average. These counts move charge from anions to cations, so they compare only between sites with like neighbours, and to about 0.03 electron. In our tests such counts followed large changes of a gradient, but not always those of about 10%.", "The remaining notes are on the crystal's structure and ground state.", "Its volume ends 5% smaller than in the measured structure from which it began. The calculation leaves out thermal and zero-point expansion."]}, "run_times": {"this_property": ["r²SCAN+rVV10 single point with electric field gradients (50 atoms, 90 k-points): 17 s on 16 vCPUs (AMD EPYC).", "r²SCAN+rVV10 single point (50 atoms, 90 k-points): 31 s on 16 vCPUs (AMD EPYC).", "Together these used 13 vCPU-minutes."]}}